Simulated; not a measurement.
{"material": "amorphous Be₀.₉Ti₀.₁O₁.₁ on 4H-SiC", "family": "amorphous insulators on GaN and silicon carbide", "design": {"channel": "4H-SiC", "host": "Be", "guest": "Ti", "share": 0.1, "nitrogen": 0}, "what": "one cell of amorphous Be₀.₉Ti₀.₁O₁.₁", "formula": "Be61Ti7O75", "method": "Quenched from the melt with the learned potential PET-MAD, which also gave the vibrations, and relaxed with its cell in r²SCAN (our DFT code). The gap with vibrations is from one snapshot, so its difference from the gap at rest is noisy. A gap is at Γ. It passes over one filled level for every 20 anions, and up to as many empty ones that are spread over fewer than ten atoms. The optical permittivity is from r²SCAN in VASP.", "check_against_measurements": {"summary": "Barriers for holes were compared with 18 photoemission values from three groups, mostly of simple oxides on GaN. A change of insulator within one group's values was 0.63 eV off, against 1.03 eV for predicting no change, but among the metal oxides alone it was hardly better than predicting no change. Barriers for electrons failed the same check (1.6 eV off, no better than no change), and oxynitrides, the interface's own dipole and the other properties are unchecked.", "properties": {"barrier for holes": {"bar": "missed, with an error in a change of 0.63 eV, where 0.5 was allowed and predicting no change gives 1.03", "least_change_taken_as_resolved": "0.65 eV"}}, "failed": {"barrier for electrons": "an error in a change of 1.63 eV, against a bar of 0.50 and 1.60 for predicting no change"}}, "known_limit": "Against 12 measured cases on GaN and SiC, ten of this method's conduction edges were within about 0.8 eV, as often high as low. MgO's was about 3 eV too low, and that of an oxide of Al and Ti 1.5 eV too high. So a change in the barrier for electrons between insulators was no better than predicting none.", "caveats": ["By our own rule, a cell is partly crystallised if its cations' strongest Bragg peak is over half a perfect crystal's. Glassy ones have 0.15 to 0.4 of it, and some lie between.", "The hybrid's gaps of these glasses can miss those of real films by about 2 eV either way. Silica's is 9.9 eV against a measured 8.9 (Afanas'ev and Stesmans, 2000), and MgO's barriers on GaN are 2.3 eV for holes and 0.1 for electrons, against a measured 1.2 and 2.8 (Supardan and colleagues, 2019)."], "quench_ps": 14.7, "partly_crystallised": false, "density_g_cm3": 2.54, "optical_permittivity_zz": 2.956, "gap_ev": {"r2scan": 4.01, "hse06": 5.347, "dielectric_dependent_pbe0": 7.048, "dielectric_dependent_pbe0_with_vibrations": 6.72}, "cations": {"Be": {"anions_around": 3.508, "median_bond_angstrom": 1.597}, "Ti": {"anions_around": 5.0, "median_bond_angstrom": 1.891}}, "largest_force_left_ev_angstrom": 0.04, "structure_from_learned_potential": {"lattice_angstrom": [[11.076, 0.0, 0.0], [0.0, 11.076, 0.0], [0.0, 0.0, 11.076]], "sites_fractional": [["Be", 0.4434, 0.9981, 0.3022], ["O", 0.4868, 0.866, 0.9636], ["O", 0.1163, 0.7932, 0.1026], ["O", 0.7222, 0.2542, 0.9806], ["O", 0.9061, 0.4599, 0.5697], ["Be", 0.8809, 0.0609, 0.1914], ["Ti", 0.8425, 0.2906, 0.0712], ["Be", 0.9011, 0.9677, 0.6763], ["Be", 0.8398, 0.5353, 0.4795], ["O", 0.1272, 0.2216, 0.7981], ["Be", 0.1434, 0.3755, 0.5501], ["O", 0.1919, 0.4394, 0.2225], ["O", 0.6523, 0.8571, 0.1357], ["Be", 0.0671, 0.9279, 0.0976], ["O", 0.3814, 0.9867, 0.1535], ["O", 0.7615, 0.5044, 0.3658], ["O", 0.775, 0.948, 0.9684], ["O", 0.9978, 0.8519, 0.3568], ["Be", 0.3792, 0.4513, 0.9008], ["Be", 0.7511, 0.2218, 0.488], ["O", 0.2719, 0.3578, 0.8854], ["Be", 0.482, 0.8804, 0.8275], ["Be", 0.285, 0.0955, 0.1018], ["Ti", 0.7958, 0.7727, 0.0549], ["Be", 0.8348, 0.3909, 0.3085], ["Ti", 0.2366, 0.9547, 0.502], ["O", 0.8102, 0.2532, 0.6256], ["O", 0.1205, 0.4371, 0.4311], ["Be", 0.6123, 0.5566, 0.3467], ["O", 0.0532, 0.2604, 0.5764], ["O", 0.9128, 0.1406, 0.0781], ["Be", 0.852, 0.72, 0.8118], ["Be", 0.2792, 0.3373, 0.2499], ["O", 0.513, 0.1227, 0.3163], ["Be", 0.164, 0.7376, 0.2179], ["O", 0.1949, 0.783, 0.5013], ["Be", 0.1881, 0.531, 0.3477], ["O", 0.6187, 0.2793, 0.4877], ["O", 0.7266, 0.0771, 0.201], ["Be", 0.5619, 0.7705, 0.0449], ["O", 0.0391, 0.9851, 0.725], ["O", 0.4219, 0.7667, 0.5076], ["O", 0.0529, 0.6425, 0.597], ["Ti", 0.1094, 0.1286, 0.6673], ["Be", 0.1793, 0.6859, 0.6061], ["Be", 0.7792, 0.6559, 0.3316], ["O", 0.3756, 0.8419, 0.7465], ["O", 0.3817, 0.3529, 0.3386], ["Be", 0.5964, 0.1399, 0.1912], ["O", 0.9634, 0.412, 0.2358], ["O", 0.9012, 0.4385, 0.0018], ["Be", 0.5482, 0.7921, 0.4468], ["Be", 0.4252, 0.7395, 0.6501], ["O", 0.6778, 0.6937, 0.9893], ["O", 0.2943, 0.2044, 0.2052], ["O", 0.6304, 0.4475, 0.654], ["O", 0.5555, 0.6865, 0.6943], ["O", 0.6398, 0.7005, 0.3551], ["Be", 0.3165, 0.7195, 0.4236], ["O", 0.8358, 0.7156, 0.2102], ["Be", 0.2673, 0.9376, 0.2354], ["O", 0.9248, 0.7219, 0.9389], ["Be", 0.5717, 0.97, 0.6234], ["O", 0.2778, 0.1447, 0.9716], ["Be", 0.5499, 0.5479, 0.7154], ["O", 0.8688, 0.6688, 0.4475], ["Be", 0.4914, 0.5629, 0.123], ["Be", 0.0873, 0.7307, 0.9794], ["Be", 0.5729, 0.1411, 0.4602], ["Be", 0.3158, 0.5133, 0.6972], ["O", 0.6367, 0.8646, 0.5495], ["O", 0.2345, 0.4106, 0.6492], ["O", 0.8763, 0.5957, 0.7601], ["Be", 0.7626, 0.1603, 0.721], ["O", 0.8664, 0.2855, 0.4145], ["O", 0.265, 0.0671, 0.6274], ["Ti", 0.9654, 0.5396, 0.8905], ["Be", 0.9692, 0.9709, 0.4349], ["Be", 0.9177, 0.3214, 0.5553], ["O", 0.2862, 0.792, 0.271], ["Be", 0.4064, 0.4793, 0.3936], ["Be", 0.6883, 0.9866, 0.0842], ["Be", 0.5891, 0.4103, 0.5234], ["O", 0.9103, 0.0694, 0.3341], ["Be", 0.4331, 0.2371, 0.274], ["O", 0.5083, 0.87, 0.3165], ["Be", 0.7343, 0.9392, 0.8197], ["O", 0.4971, 0.0705, 0.5644], ["Be", 0.6038, 0.186, 0.9749], ["Be", 0.4804, 0.3418, 0.0482], ["Be", 0.9064, 0.008, 0.0041], ["Be", 0.7526, 0.9284, 0.4875], ["Be", 0.4235, 0.7825, 0.2299], ["O", 0.0529, 0.4603, 0.7778], ["O", 0.4699, 0.6995, 0.1315], ["O", 0.4303, 0.4962, 0.7783], ["Be", 0.1676, 0.1445, 0.2474], ["O", 0.761, 0.8955, 0.343], ["Be", 0.8826, 0.8457, 0.2652], ["O", 0.709, 0.0839, 0.4574], ["O", 0.5752, 0.5049, 0.2172], ["O", 0.5916, 0.9365, 0.7599], ["O", 0.5281, 0.5055, 0.4494], ["O", 0.8102, 0.041, 0.753], ["O", 0.7768, 0.8147, 0.7547], ["Be", 0.1712, 0.3681, 0.7736], ["Be", 0.4711, 0.9721, 0.0472], ["Be", 0.0811, 0.9177, 0.848], ["O", 0.4363, 0.4698, 0.0296], ["Be", 0.623, 0.3789, 0.2059], ["Be", 0.6941, 0.3281, 0.6736], ["Ti", 0.0681, 0.4458, 0.1045], ["O", 0.1623, 0.0215, 0.1748], ["Be", 0.3956, 0.1172, 0.6454], ["Be", 0.5204, 0.2486, 0.7928], ["O", 0.0952, 0.0219, 0.4884], ["O", 0.0965, 0.5793, 0.9974], ["O", 0.3091, 0.0014, 0.3653], ["Be", 0.6461, 0.8298, 0.2781], ["O", 0.4028, 0.1992, 0.7507], ["Be", 0.1761, 0.2433, 0.9405], ["O", 0.1026, 0.6424, 0.3052], ["O", 0.5724, 0.0724, 0.0507], ["O", 0.1504, 0.7926, 0.8555], ["O", 0.0843, 0.2267, 0.316], ["O", 0.3111, 0.5812, 0.3939], ["O", 0.4925, 0.2642, 0.9328], ["O", 0.5325, 0.2774, 0.1633], ["O", 0.0946, 0.3072, 0.0377], ["Be", 0.0738, 0.3678, 0.32], ["O", 0.917, 0.9279, 0.1479], ["Be", 0.9603, 0.1932, 0.3647], ["O", 0.2843, 0.6534, 0.6894], ["Be", 0.9731, 0.5397, 0.6641], ["Ti", 0.0257, 0.7118, 0.4359], ["O", 0.0334, 0.9696, 0.9631], ["O", 0.7529, 0.3324, 0.2065], ["O", 0.8818, 0.9405, 0.5436], ["O", 0.6464, 0.226, 0.7569], ["Be", 0.2675, 0.7663, 0.7873], ["Be", 0.763, 0.0395, 0.3348], ["Be", 0.3527, 0.2254, 0.8818], ["Be", 0.6532, 0.7911, 0.6826]]}, "structure_after_r2scan": {"lattice_angstrom": [[11.237, 0.068, 0.02], [0.068, 10.978, 0.049], [0.02, 0.049, 11.049]], "sites_fractional": [["Be", 0.4427, 0.0004, 0.3045], ["O", 0.4865, 0.8677, 0.9637], ["O", 0.1245, 0.7941, 0.1061], ["O", 0.7183, 0.2589, 0.9766], ["O", 0.9087, 0.4596, 0.5698], ["Be", 0.8796, 0.0613, 0.1886], ["Ti", 0.8388, 0.2905, 0.0659], ["Be", 0.9043, 0.9697, 0.674], ["Be", 0.8396, 0.5349, 0.4809], ["O", 0.1284, 0.2224, 0.8031], ["Be", 0.1424, 0.3748, 0.553], ["O", 0.1918, 0.4413, 0.2253], ["O", 0.6496, 0.8579, 0.1364], ["Be", 0.069, 0.9285, 0.098], ["O", 0.3827, 0.988, 0.1542], ["O", 0.7614, 0.504, 0.3682], ["O", 0.7731, 0.9446, 0.9679], ["O", 0.9958, 0.8517, 0.3552], ["Be", 0.381, 0.4514, 0.8992], ["Be", 0.7514, 0.222, 0.4862], ["O", 0.2733, 0.3597, 0.8859], ["Be", 0.4811, 0.8818, 0.827], ["Be", 0.2876, 0.0971, 0.1021], ["Ti", 0.7877, 0.7667, 0.054], ["Be", 0.8367, 0.3923, 0.3079], ["Ti", 0.2308, 0.9578, 0.5003], ["O", 0.808, 0.252, 0.6259], ["O", 0.1217, 0.4374, 0.4338], ["Be", 0.612, 0.5583, 0.3459], ["O", 0.0513, 0.2606, 0.5799], ["O", 0.9099, 0.1405, 0.0734], ["Be", 0.8384, 0.7115, 0.8128], ["Be", 0.2816, 0.3404, 0.25], ["O", 0.5139, 0.1234, 0.3146], ["Be", 0.1685, 0.7398, 0.2247], ["O", 0.1946, 0.7849, 0.5033], ["Be", 0.1896, 0.5314, 0.3506], ["O", 0.6206, 0.2808, 0.4819], ["O", 0.7266, 0.0781, 0.1987], ["Be", 0.5591, 0.7713, 0.0478], ["O", 0.0399, 0.9835, 0.7251], ["O", 0.4216, 0.7668, 0.5071], ["O", 0.0512, 0.6453, 0.5994], ["Ti", 0.1093, 0.1308, 0.6722], ["Be", 0.1769, 0.6859, 0.6073], ["Be", 0.7786, 0.6562, 0.3327], ["O", 0.377, 0.8391, 0.7472], ["O", 0.3836, 0.3545, 0.3374], ["Be", 0.597, 0.1399, 0.1894], ["O", 0.9655, 0.4166, 0.2401], ["O", 0.909, 0.4362, 0.0014], ["Be", 0.5469, 0.7925, 0.4471], ["Be", 0.4262, 0.7399, 0.6484], ["O", 0.6685, 0.6869, 0.9949], ["O", 0.2955, 0.2069, 0.2049], ["O", 0.6313, 0.4467, 0.6516], ["O", 0.553, 0.6842, 0.6911], ["O", 0.6407, 0.7014, 0.3557], ["Be", 0.3158, 0.7209, 0.4265], ["O", 0.8348, 0.7136, 0.2102], ["Be", 0.2689, 0.9406, 0.2364], ["O", 0.9069, 0.7155, 0.9381], ["Be", 0.5704, 0.9718, 0.6217], ["O", 0.282, 0.1439, 0.9712], ["Be", 0.548, 0.545, 0.7121], ["O", 0.8686, 0.6688, 0.4474], ["Be", 0.4928, 0.565, 0.1221], ["Be", 0.1183, 0.7264, 0.9861], ["Be", 0.5739, 0.1426, 0.4579], ["Be", 0.3158, 0.5095, 0.6946], ["O", 0.6354, 0.8645, 0.5486], ["O", 0.2344, 0.4071, 0.6499], ["O", 0.8749, 0.5901, 0.7596], ["Be", 0.7606, 0.1565, 0.7202], ["O", 0.8676, 0.2847, 0.4151], ["O", 0.2629, 0.0696, 0.6246], ["Ti", 0.9678, 0.5445, 0.8917], ["Be", 0.9674, 0.9706, 0.4332], ["Be", 0.9165, 0.3201, 0.5558], ["O", 0.2877, 0.7945, 0.2755], ["Be", 0.4071, 0.4807, 0.3942], ["Be", 0.6876, 0.9862, 0.0823], ["Be", 0.5911, 0.4116, 0.5202], ["O", 0.9085, 0.0701, 0.3312], ["Be", 0.4351, 0.2394, 0.2721], ["O", 0.5084, 0.8718, 0.3183], ["Be", 0.7304, 0.9351, 0.8173], ["O", 0.4954, 0.0725, 0.561], ["Be", 0.6033, 0.1877, 0.9714], ["Be", 0.4837, 0.3445, 0.0464], ["Be", 0.9048, 0.9996, 0.0048], ["Be", 0.7526, 0.9265, 0.4878], ["Be", 0.4232, 0.7853, 0.2334], ["O", 0.0562, 0.464, 0.7788], ["O", 0.467, 0.7018, 0.1346], ["O", 0.4304, 0.4922, 0.7738], ["Be", 0.1683, 0.1477, 0.2457], ["O", 0.7613, 0.8952, 0.3422], ["Be", 0.8821, 0.8439, 0.2632], ["O", 0.7091, 0.0835, 0.4572], ["O", 0.5777, 0.507, 0.216], ["O", 0.5875, 0.941, 0.7592], ["O", 0.5272, 0.5079, 0.4483], ["O", 0.8097, 0.0357, 0.7516], ["O", 0.7644, 0.8069, 0.7552], ["Be", 0.1721, 0.3701, 0.7762], ["Be", 0.4718, 0.9745, 0.0472], ["Be", 0.081, 0.9139, 0.8489], ["O", 0.4376, 0.4731, 0.0278], ["Be", 0.6264, 0.3801, 0.2048], ["Be", 0.6933, 0.3265, 0.6747], ["Ti", 0.0688, 0.4447, 0.1076], ["O", 0.1641, 0.0233, 0.1746], ["Be", 0.3932, 0.1168, 0.6426], ["Be", 0.5187, 0.2472, 0.7892], ["O", 0.0904, 0.0241, 0.4861], ["O", 0.0987, 0.5811, 0.9997], ["O", 0.3085, 0.0044, 0.3659], ["Be", 0.6456, 0.8316, 0.2789], ["O", 0.4027, 0.197, 0.7496], ["Be", 0.1812, 0.2452, 0.9442], ["O", 0.1049, 0.6445, 0.3088], ["O", 0.5728, 0.0736, 0.0495], ["O", 0.157, 0.7902, 0.8597], ["O", 0.084, 0.2268, 0.3171], ["O", 0.3104, 0.5815, 0.3964], ["O", 0.4919, 0.2662, 0.9304], ["O", 0.5365, 0.2799, 0.1617], ["O", 0.102, 0.3045, 0.0453], ["Be", 0.0748, 0.3693, 0.3231], ["O", 0.9177, 0.9275, 0.1467], ["Be", 0.9609, 0.1925, 0.3632], ["O", 0.2813, 0.6506, 0.6893], ["Be", 0.9734, 0.5389, 0.6653], ["Ti", 0.0236, 0.7112, 0.438], ["O", 0.0323, 0.9666, 0.9628], ["O", 0.7562, 0.3356, 0.2045], ["O", 0.8814, 0.9384, 0.5431], ["O", 0.6442, 0.2218, 0.7558], ["Be", 0.271, 0.7629, 0.7857], ["Be", 0.7629, 0.0403, 0.3335], ["Be", 0.3544, 0.2253, 0.8808], ["Be", 0.6491, 0.7868, 0.6791]]}, "run_times": ["r²SCAN and HSE06 on the channel's crystal in our DFT code (8 atoms): 8 s on 16 vCPUs (Intel Xeon).", "melt, quench and vibrations of the glass with PET-MAD, 6 runs (143 atoms): 4,485 to 5,767 s each on 4 vCPUs (AMD EPYC).", "r²SCAN relaxation of the glass in our DFT code, 6 runs (143 atoms): 129 to 551 s each on 16 vCPUs (AMD EPYC, Intel Xeon).", "levels of the glass in our DFT code, once with HSE06 and twice with dielectric-dependent PBE0, 6 runs (143 atoms): 207 to 788 s each on 16 vCPUs (AMD EPYC, Intel Xeon).", "melt and quench of the insulator on the channel with PET-MAD, 10 runs (312 atoms): 1,276 to 2,235 s each on 16 vCPUs (AMD EPYC, Intel Xeon).", "r²SCAN relaxation of the stack in our DFT code, 10 runs (408 atoms): 140 to 283 s each on 16 vCPUs (AMD EPYC, Intel Xeon)."]}